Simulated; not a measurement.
{"formula": "CaPdSi2", "space_group": "Immm", "property": "relaxed structure and formation energy", "method": {"name": "r²SCAN", "program": "dft", "known_error": "On alloys and other crystals with few anions or none in our tests, it missed measured formation enthalpies by 0.05 eV per atom and volumes by 1.5% on average. Its competing phases and elements may have used any of our builds. Put on one zero, their energies agreed within 0.13 meV per atom in nine of ten, but about one magnetic run in fifty ended in another state."}, "notes": ["The hull is built from a list of measured and predicted phases of these elements, in the same method. Most of those were relaxed by a learned potential and then loosely by DFT, which in a few left the potential's cell as it was.", "In our tests the cohesive energies of 22 transition metals missed by 0.4 eV per atom on average, and a compound carries its elements' errors in proportion.", "The states at the Fermi level are averaged over about 0.1 eV.", "A label such as Ca1 counts that element's sites, in the structure's order.", "The formation energy is relative to fcc Ca, fcc Pd (ferromagnetic in r²SCAN, unlike the real metal; the moments lower that metal by about 10 meV per Pd atom) and diamond Si."], "values": {"formation_energy_eV_per_atom": -0.622, "energy_above_hull_meV_per_atom": 84, "cohesive_energy_eV_per_atom": 4.5, "band_gap_eV": 0.0, "states_at_fermi_level_per_eV_per_atom": 0.31, "unenhanced_sommerfeld_coefficient_mJ_per_K2_per_mol_of_atoms": 0.73, "density_g_per_cm3": 4.6, "volume_Å3_per_atom": 18.31, "magnetic_order": "none", "dimensions_of_bonding": 3, "is_polar": false, "nearest_neighbours_Å": {"Si–Si": 2.28, "Pd–Si": 2.43, "Ca–Si": 2.96}, "neighbours": {"Ca1": "10 Si (2 at 3.14, 4 at 3.24 and 4 at 3.34 Å), 4 Pd at 3.19 Å and 2 Ca at 3.80 Å", "Ca2": "9 Si at 2.96 to 3.40 Å, 6 Pd (2 at 3.15 and 4 at 3.18 Å) and 2 Ca at 3.80 Å", "Pd": "5 Si at 2.43 to 2.63 Å and 5 Ca (1 at 3.15, 2 at 3.18 and 2 at 3.19 Å)", "Si1": "2 Pd at 2.43 Å, 1 Si at 2.47 Å and 5 Ca (4 at 3.34 and 1 at 3.40 Å) [4 more Si at 3.05 Å]", "Si2": "1 Si at 2.28 Å, 2 Pd at 2.48 Å and 6 Ca (2 at 2.96 and 4 at 3.24 Å)", "Si3": "3 Pd (2 at 2.44 and 1 at 2.63 Å), 1 Si at 2.48 Å and 4 Ca (2 at 2.99, 1 at 3.11 and 1 at 3.14 Å) [2 more Si at 3.05 Å]"}, "shortest_distances_of_other_pairs_Å": {"Pd–Pd": 3.78}, "lowest_mixture_of_other_formulas": [{"formula": "Ca2PdSi3", "space_group": "P6/mmm", "share_of_atoms": 0.5, "formation_energy_eV_per_atom": -0.733, "structure_is_by_analogy": true}, {"formula": "CaPd2Si2", "space_group": "I4/mmm", "share_of_atoms": 0.417, "formation_energy_eV_per_atom": -0.815, "structure_is_from": "the Materials Project"}, {"formula": "Si", "share_of_atoms": 0.083}], "energy_above_that_mixture_meV_per_atom": 84}, "structure": {"cell": {"a": 4.334, "b": 8.677, "c": 15.575}, "sites": [["Ca", "4g", 0, 0.244, 0], ["Ca", "4i", 0, 0, 0.2025], ["Pd", "8l", 0, 0.2494, 0.3496], ["Si", "4i", 0, 0, 0.4209], ["Si", "4j", 0.5, 0, 0.0733], ["Si", "8l", 0, 0.3574, 0.1916]], "relaxed_in": "r²SCAN", "before_relaxation": {"source": "a guess, made by putting other elements into a known structure and scaling its cell", "space_group": "Immm", "cell": {"a": 4.312, "b": 8.63, "c": 15.697}, "sites": [["Ca", "4g", 0, 0.2467, 0], ["Ca", "4i", 0, 0, 0.2031], ["Pd", "8l", 0, 0.2504, 0.3518], ["Si", "4i", 0, 0, 0.4229], ["Si", "4j", 0.5, 0, 0.0748], ["Si", "8l", 0, 0.3508, 0.1973]]}}, "notes_on_the_results": {"notes": ["DFT reaches this structure both by itself and after a learned potential has taken the relaxation's first steps. No distortion of lower symmetry was looked for, except any that an order of spins or orbitals brings, so the crystal may be unstable against one.", "Another structure of this formula, one from OQMD in space group Cmcm, lies 41 meV per atom below the crystal. That structure has a formation energy of −0.662 eV per atom and 18.5 Å³ per atom, and is listed with 8 atoms in its primitive cell. On its own mesh of k-points, that structure's gap is zero in r²SCAN.", "No moments survive from a start with parallel spins."]}, "run_times": {"relaxation_and_ground_state": ["The learned potential PET-MAD, first guess at the structure, which DFT may not use (16 atoms): 11 s on 4 vCPUs (AMD EPYC).", "r²SCAN single point, 3 runs (16 atoms): from 12 s (135 k-points, light settings) to 42 s (40 k-points, spin-polarised) on 4 vCPUs (Intel Xeon), summing to 84 s.", "r²SCAN single point, 2 runs (16 atoms): 10 s (288 k-points) and 10 s (135 k-points, spin-polarised, light settings) on 16 vCPUs (AMD EPYC).", "r²SCAN relaxation, 3 runs (16 atoms): from 9 s (60 k-points, 4 steps) to 19 s (288 k-points, 5 steps) on 16 vCPUs (AMD EPYC), summing to 40 s.", "r²SCAN single point with band energies (16 atoms, 192 k-points, bands at 176 k-points): 22 s on 16 vCPUs (AMD EPYC).", "Together these used 28 vCPU-minutes."]}}